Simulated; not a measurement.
{"formula": "YTaIr2Al", "space_group": "I-4m2", "property": "relaxed structure and formation energy", "method": {"name": "r²SCAN", "program": "dft", "known_error": "On alloys and other crystals with few anions or none in our tests, it missed measured formation enthalpies by 0.05 eV per atom and volumes by 1.5% on average. Its competing phases and elements may have used any of our builds. Put on one zero, their energies agreed within 0.13 meV per atom in nine of ten, but about one magnetic run in fifty ended in another state."}, "notes": ["A learned potential took the relaxation's first steps, and DFT finished it. No distortion of lower symmetry was looked for, except any that an order of spins or orbitals brings, so the crystal may be unstable against one.", "The values with spin–orbit coupling rest on a further run, with no atom moved. All the others leave it out.", "The hull is built from a list of measured and predicted phases of these elements, in the same method. Most of those were relaxed by a learned potential and then loosely by DFT, which in a few left the potential's cell as it was.", "In our tests the cohesive energies of 22 transition metals missed by 0.4 eV per atom on average, and a compound carries its elements' errors in proportion.", "The states at the Fermi level are averaged over about 0.1 eV.", "Our list of phases has no other structure of this formula, so none was compared."], "caution": "Some of these results are doubtful; see the notes after them.", "structure": {"cell": {"a": 4.11, "c": 11.28}, "sites": [["Y", "2a", 0, 0, 0], ["Ta", "2c", 0, 0.5, 0.25], ["Ir", "4e", 0, 0, 0.3861], ["Al", "2d", 0, 0.5, 0.75]], "relaxed_in": "r²SCAN", "before_relaxation": {"source": "a calculated one from the Alexandria database", "space_group": "I-4m2", "cell": {"a": 4.124, "c": 11.368}, "sites": [["Y", "2a", 0, 0, 0], ["Ta", "2c", 0, 0.5, 0.25], ["Ir", "4e", 0, 0, 0.3864], ["Al", "2d", 0, 0.5, 0.75]]}}, "values": {"formation_energy_eV_per_atom": -0.862, "energy_above_hull_meV_per_atom": 38, "cohesive_energy_eV_per_atom": 6.84, "band_gap_eV": 0.0, "states_at_fermi_level_per_eV_per_atom": 1.03, "unenhanced_sommerfeld_coefficient_mJ_per_K2_per_mol_of_atoms": 2.42, "density_g_per_cm3": 11.88, "volume_Å3_per_atom": 19.05, "magnetic_order": "none", "formation_energy_with_spin_orbit_eV_per_atom": -0.867, "band_gap_with_spin_orbit_eV": 0.0, "states_at_fermi_level_with_spin_orbit_per_eV_per_atom": 0.88, "dimensions_of_bonding": 3, "is_polar": false, "nearest_neighbours_Å": {"Ir–Al": 2.57, "Ta–Ir": 2.57, "Y–Ir": 3.18}, "neighbours": {"Y": "8 Ir at 3.18 Å, 4 Ta at 3.49 Å and 4 Al at 3.49 Å", "Ta": "4 Ir at 2.57 Å, 4 Al at 2.91 Å and 4 Y at 3.49 Å [distorted cuboctahedron]", "Ir": "2 Ta at 2.57 Å, 2 Al at 2.57 Å, 1 Ir at 2.57 Å and 4 Y at 3.18 Å", "Al": "4 Ir at 2.57 Å, 4 Ta at 2.91 Å and 4 Y at 3.49 Å [distorted cuboctahedron]"}, "lowest_mixture_of_other_formulas": [{"formula": "YIrAl", "space_group": "Pnma", "share_of_atoms": 0.36, "formation_energy_eV_per_atom": -1.014, "structure_is_by_analogy": true}, {"formula": "TaIr3Al2", "space_group": "P4/mmm", "share_of_atoms": 0.24, "formation_energy_eV_per_atom": -0.958, "structure_is_from": "Alexandria"}, {"formula": "Y2TaIr3", "space_group": "P6_3/mmc", "share_of_atoms": 0.24, "formation_energy_eV_per_atom": -0.907, "structure_is_by_analogy": true}, {"formula": "Ta3Ir", "space_group": "Pm-3n", "share_of_atoms": 0.16, "formation_energy_eV_per_atom": -0.542, "structure_is_by_analogy": true}], "energy_above_that_mixture_meV_per_atom": 38}, "notes_on_the_results": {"notes": ["In a separate calculation of its elastic constants at 0 K, a strain lowered the structure's energy, so it came out mechanically unstable. These values are for it undistorted.", "The formation energy is relative to hcp Y (ferromagnetic in r²SCAN, unlike the real metal; the moments lower that metal by about 40 meV per Y atom), bcc Ta, fcc Ir and fcc Al.", "No lower state came from starting with parallel or opposed spins.", "Spin–orbit coupling's change in the states at the Fermi level is so large that it may come from a sharp peak in the density of states, and is then unreliable."]}, "run_times": {"relaxation_and_ground_state": ["The learned potential PET-MAD, first guess at the structure, which DFT may not use (5 atoms): 16 s on 4 vCPUs (AMD EPYC).", "r²SCAN single point, 15 runs: from 6 s (5 atoms, 392 k-points, light settings) to 25 s (10 atoms, 200 k-points, spin-polarised, light settings) on 4 vCPUs (AMD EPYC), summing to 3.2 min.", "r²SCAN single point, 2 runs (10 atoms, spin-polarised, light settings): 12 s (200 k-points) and 17 s (288 k-points) on 16 vCPUs (AMD EPYC).", "r²SCAN relaxation (5 atoms, 400 k-points, 5 steps): 14 s on 4 vCPUs (AMD EPYC).", "r²SCAN single point with band energies (5 atoms, 512 k-points, bands at 187 k-points): 18 s on 4 vCPUs (AMD EPYC).", "r²SCAN single point with density of states (5 atoms, 243 k-points, 1,944-point k-mesh for the density of states): 11 s on 4 vCPUs (AMD EPYC).", "r²SCAN+SOC single point with density of states (5 atoms, 243 k-points, 1,944-point k-mesh for the density of states): 14 s on 16 vCPUs (AMD EPYC).", "Together these used 28 vCPU-minutes."]}}